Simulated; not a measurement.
{"conductor": "Nb (bcc)", "space_group": "Im-3m (229)", "shape": "a free-standing (110) film", "atoms_in_the_bare_cut's_repeat": "Nb10", "nominal_thickness_nm_at_r²SCAN's_lattice": 2.35, "series": ["The (110) films of Nb (bcc)"], "about": "The ballistic conductance counts the channels that are open along the current, with the atoms at rest. It's the most that this perfect periodic structure could pass, with ideal contacts, and isn't a resistivity: a real line conducts far less once it's longer than a mean free path, and roughness can scatter its surface's states most.", "method": "Plane-wave PAW DFT in VASP, in r²SCAN, PBEsol, RPBE and PBEsol+SOC, at 450 eV, with the datasets Nb_pv, about 15 Å of vacuum and no dipole correction. The structure is r²SCAN's, and in PBEsol and RPBE it's scaled evenly to that method's own bulk volume, without being relaxed again. PBEsol+SOC adds spin–orbit coupling to PBEsol's converged potential, without further self-consistency. The self-consistent run, which gives the work function, has a Gaussian smearing of 0.06 eV, and k-points that span 60 Å or more. In its fixed potential we took the bands and their slopes at 280 k-points in r²SCAN. Our own script then continued each level linearly across its cell of that mesh, found the chemical potential at 300 K, and averaged the number of open channels over the electrons' energies. The bulk's values are calculated likewise, along the same direction. The nominal thickness is that of a layer that holds the conductor's atoms at the bulk's mean volume for an atom. The excess energy is at 0 K, over as much of the bulk crystal as its atoms make. 1 fΩ m² is 10⁻¹⁵ Ω m², and one quantum is 77.5 µS.", "structure_found_by": "It's a flat cut through the crystal. It keeps r²SCAN's bulk lattice along its plane, in the shortest repeat. PBEsol relaxed all its atoms, both as cut and from a shaken start with no symmetry. The shaken one ended no lower, to within 5 meV, so r²SCAN then relaxed the other. Longer repeats and other packings weren't searched, so it needn't be the lowest form, and a real film might reconstruct or break up. r²SCAN's relaxation has 0.1 eV of smearing, and k-points that span 40 Å or more. With those it also tried a start with parallel moments and one with mixed signs. No moment of 0.1 μB stayed that lowers the cell by 3 meV, so the final runs start with no spin.", "tests": "Our sums gave free electrons' exact conductance within 1% in one, two and three dimensions, but they can miscount at a node or a small gap, usually upwards, unless the mesh there is very fine. Several metals' bulk conductances are within about 1% of those that a second code, our DFT code, gave by another method, and CoSi's and CuAl2's within 3%. A finer mesh moved most tested bulks' by at most about 1%. In seven films, of Cu, Ru, Mo, NiAl, MoP, CoSi and NbAs, a cutoff of 600 eV, 5 Å more vacuum, denser k-points or a finer mesh for the bands moved r²SCAN's conductance by at most 1.1%, its excess energy by 0.4% and its work function by 0.03 eV (0.7%). ", "lab_check": "The conductance hasn't been checked against measurements. The work functions missed our check, on 24 clean faces of ten elements, in films of 1.5 nm or more, against Derry, Kern and Worth's recommended values (as arXiv:1902.07811 quotes them). On average r²SCAN's were 0.28 eV (5.9%) off, PBEsol's 0.20 eV (4.2%) and RPBE's 0.41 eV (8.7%), mostly too low, where our mark was 5%. Their changes between faces were 38 to 43% off, against a mark of 35%, though about 89% had the right sign.", "results": {"r²SCAN": {"ballistic_conductance_along": {"[1-1-1]": {"in_quanta_of_2e2_over_h_per_nm_of_width": 44.6, "per_area_of_the_cross_section_per_fOhm_m2": 1.47, "the_bulk's_per_fOhm_m2": 1.85, "over_the_bulk's": 0.795, "quanta_with_the_chemical_potential_shifted_by_eV": {"-0.2": 46.7, "-0.1": 45.8, "+0.1": 41.6, "+0.2": 38.7}, "conductivity_over_the_bulk's_if_all_states_had_one_lifetime": 0.653}, "[001]": {"in_quanta_of_2e2_over_h_per_nm_of_width": 52.1, "per_area_of_the_cross_section_per_fOhm_m2": 1.72, "the_bulk's_per_fOhm_m2": 1.91, "over_the_bulk's": 0.901, "quanta_with_the_chemical_potential_shifted_by_eV": {"-0.2": 54.2, "-0.1": 53.7, "+0.1": 48.5, "+0.2": 45.3}, "conductivity_over_the_bulk's_if_all_states_had_one_lifetime": 0.821}}, "density_of_states_at_the_chemical_potential_per_eV_and_atom_of_the_conductor": 1.38, "the_bulk's_density_of_states": 1.43, "work_function_eV": 4.57, "excess_energy_eV_per_atom": 0.214, "excess_energy_per_nominal_surface_J_m2": 2.2}, "PBEsol": {"lengths_scaled_by": 0.9894, "ballistic_conductance_along": {"[1-1-1]": {"in_quanta_of_2e2_over_h_per_nm_of_width": 44.9, "per_area_of_the_cross_section_per_fOhm_m2": 1.5, "the_bulk's_per_fOhm_m2": 1.92, "over_the_bulk's": 0.781, "quanta_with_the_chemical_potential_shifted_by_eV": {"-0.2": 48.4, "-0.1": 46.3, "+0.1": 42.6, "+0.2": 39.8}, "conductivity_over_the_bulk's_if_all_states_had_one_lifetime": 0.646}, "[001]": {"in_quanta_of_2e2_over_h_per_nm_of_width": 51.6, "per_area_of_the_cross_section_per_fOhm_m2": 1.72, "the_bulk's_per_fOhm_m2": 1.98, "over_the_bulk's": 0.872, "quanta_with_the_chemical_potential_shifted_by_eV": {"-0.2": 57.1, "-0.1": 54.8, "+0.1": 49.0, "+0.2": 45.3}, "conductivity_over_the_bulk's_if_all_states_had_one_lifetime": 0.797}}, "density_of_states_at_the_chemical_potential_per_eV_and_atom_of_the_conductor": 1.4, "the_bulk's_density_of_states": 1.44, "work_function_eV": 4.6, "excess_energy_eV_per_atom": 0.219, "excess_energy_per_nominal_surface_J_m2": 2.3}, "RPBE": {"lengths_scaled_by": 1.0061, "ballistic_conductance_along": {"[1-1-1]": {"in_quanta_of_2e2_over_h_per_nm_of_width": 44.4, "per_area_of_the_cross_section_per_fOhm_m2": 1.46, "the_bulk's_per_fOhm_m2": 1.84, "over_the_bulk's": 0.793, "quanta_with_the_chemical_potential_shifted_by_eV": {"-0.2": 47.1, "-0.1": 45.7, "+0.1": 41.4, "+0.2": 38.1}, "conductivity_over_the_bulk's_if_all_states_had_one_lifetime": 0.65}, "[001]": {"in_quanta_of_2e2_over_h_per_nm_of_width": 51.3, "per_area_of_the_cross_section_per_fOhm_m2": 1.68, "the_bulk's_per_fOhm_m2": 1.89, "over_the_bulk's": 0.889, "quanta_with_the_chemical_potential_shifted_by_eV": {"-0.2": 54.5, "-0.1": 53.6, "+0.1": 48.1, "+0.2": 44.0}, "conductivity_over_the_bulk's_if_all_states_had_one_lifetime": 0.809}}, "density_of_states_at_the_chemical_potential_per_eV_and_atom_of_the_conductor": 1.49, "the_bulk's_density_of_states": 1.55, "work_function_eV": 4.36, "excess_energy_eV_per_atom": 0.189, "excess_energy_per_nominal_surface_J_m2": 1.92}, "PBEsol+SOC": {"lengths_scaled_by": 0.9894, "ballistic_conductance_along": {"[1-1-1]": {"in_quanta_of_2e2_over_h_per_nm_of_width": 44.5, "per_area_of_the_cross_section_per_fOhm_m2": 1.48, "the_bulk's_per_fOhm_m2": 1.92, "over_the_bulk's": 0.774, "quanta_with_the_chemical_potential_shifted_by_eV": {"-0.2": 47.8, "-0.1": 45.8, "+0.1": 41.8, "+0.2": 39.1}, "conductivity_over_the_bulk's_if_all_states_had_one_lifetime": 0.636}, "[001]": {"in_quanta_of_2e2_over_h_per_nm_of_width": 51.6, "per_area_of_the_cross_section_per_fOhm_m2": 1.72, "the_bulk's_per_fOhm_m2": 1.97, "over_the_bulk's": 0.872, "quanta_with_the_chemical_potential_shifted_by_eV": {"-0.2": 57.0, "-0.1": 54.7, "+0.1": 48.8, "+0.2": 45.1}, "conductivity_over_the_bulk's_if_all_states_had_one_lifetime": 0.793}}, "density_of_states_at_the_chemical_potential_per_eV_and_atom_of_the_conductor": 1.41, "the_bulk's_density_of_states": 1.45}}, "agreement_on_the_conductance_per_area": {"[1-1-1]": {"range_across_methods_as_percent_of_their_mean": 3, "it_is": "below the bulk's in every method"}, "[001]": {"range_across_methods_as_percent_of_their_mean": 2, "it_is": "below the bulk's in every method"}}, "inside_the_film": {"about": "In r²SCAN. The shares of the conductance along [1-1-1] weigh each state by its projections on the atoms' spheres, which favour d orbitals.", "layers": 10, "spacings_of_the_top_layers_in_the_bulk_and_here_A": [[2.348, 2.242], [2.347, 2.355], [2.348, 2.339]], "percent_of_the_conductance_by_layer_from_the_top": [["Nb", 10.2], ["Nb", 8.1], ["Nb", 10.3], ["Nb", 10.5], ["Nb", 10.8], ["Nb", 10.8], ["Nb", 10.5], ["Nb", 10.3], ["Nb", 8.1], ["Nb", 10.2]]}, "structure_in_r²SCAN": {"repeat_A": [[2.8751, 0.0, 0.0], [-0.9584, 2.7107, 0.0]], "currents'_directions": {"[1-1-1]": [1.0, 0.0, 0.0], "[001]": [0.577, 0.816, 0.0]}, "atoms_A": [["Nb", 0.958, 1.355, 7.595], ["Nb", 0.0, 0.0, 9.837], ["Nb", 0.958, 1.355, 12.193], ["Nb", 0.0, 0.0, 14.532], ["Nb", 0.958, 1.355, 16.874], ["Nb", 0.0, 0.0, 19.226], ["Nb", 0.958, 1.355, 21.568], ["Nb", 0.0, 0.0, 23.907], ["Nb", 0.958, 1.355, 26.263], ["Nb", 0.0, 0.0, 28.505]]}, "run_times": ["r²SCAN relaxation of a bulk crystal, in VASP, 2 runs (1 atoms): 17 to 34 s each on 16 vCPUs (AMD EPYC).", "r²SCAN bands of a bulk crystal, in VASP (1 atoms): 292 s on 16 vCPUs (Intel Xeon).", "PBEsol relaxation of a bulk crystal, in VASP, 2 runs (1 atoms): 4 to 11 s each on 16 vCPUs (AMD EPYC).", "PBEsol bands of a bulk crystal, in VASP (1 atoms): 96 s on 16 vCPUs (AMD EPYC).", "RPBE relaxation of a bulk crystal, in VASP, 2 runs (1 atoms): 6 to 15 s each on 16 vCPUs (AMD EPYC, Intel Xeon).", "RPBE bands of a bulk crystal, in VASP (1 atoms): 129 s on 16 vCPUs (AMD EPYC).", "PBEsol bands with spin–orbit coupling of a bulk crystal, in VASP (1 atoms): 426 s on 16 vCPUs (AMD EPYC).", "PBEsol relaxation of a film, in VASP, 2 runs (10 atoms): 783 to 1,292 s each on 16 vCPUs (AMD EPYC).", "r²SCAN relaxation of a film, in VASP (10 atoms): 2,295 s on 16 vCPUs (Intel Xeon).", "r²SCAN single point of a film, in VASP, 2 runs (10 atoms): 2,140 to 4,426 s each on 16 vCPUs (Intel Xeon).", "r²SCAN bands of a film, in VASP (10 atoms): 3,159 s on 16 vCPUs (AMD EPYC).", "r²SCAN single point of a bulk crystal, in VASP (1 atoms): 78 s on 16 vCPUs (AMD EPYC).", "PBEsol bands of a film, in VASP (10 atoms): 1,038 s on 16 vCPUs (Intel Xeon).", "PBEsol single point of a bulk crystal, in VASP (1 atoms): 40 s on 16 vCPUs (Intel Xeon).", "RPBE bands of a film, in VASP (10 atoms): 995 s on 16 vCPUs (AMD EPYC).", "RPBE single point of a bulk crystal, in VASP (1 atoms): 26 s on 16 vCPUs (AMD EPYC).", "PBEsol bands with spin–orbit coupling of a film, in VASP (10 atoms): 4,752 s on 16 vCPUs (Intel Xeon)."]}